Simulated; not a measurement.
{"film": "amorphous GeSe₂", "gas": "Kr", "method": "Plane-wave PAW DFT in VASP 6.6.1, at Γ, in fixed periodic cells with one neutral molecule or atom of the gas. The learned potential PET-MAD-S 1.6, with D3, proposed the sites and paths, and chose the optimiser's steps. Any structure here was then relaxed on r²SCAN+rVV10's own forces, with a cutoff of 400 eV and VASP's standard PAW datasets for most non-metals. Those settings also gave the vibrations, and leave multiple bonds such as N₂'s about 1% too long. Energies are single points at those structures, with more accurate datasets and a cutoff of 600 eV, in r²SCAN+rVV10, rev-vdW-DF2, PBE0-D3(BJ) and r²SCAN. The last lacks long-range dispersion, and any of them may prefer another site or path than the first's. Spin is assumed to be absent. Energies have no zero-point or thermal term, unless they say so.", "cells": "The film is modelled by 6 periodic cells, with no surface, which were chosen from 10 for a low energy and a wide gap. First a learned NEP potential quenched them from the melt at a median of about 0.5 K/ps under 0.3 GPa, and the learned PET-MAD-S 1.6 annealed those. r²SCAN, in an earlier build of our DFT code, then aged each by keeping whichever of over 100 local disturbances lowered it, and r²SCAN+rVV10 relaxed it to zero stress. This case tried 5 of them, with their atoms relaxed again in VASP.", "check_against_measurements": "This case has no verdict of its own. r²SCAN+rVV10's medians, with zero-point energy, were compared with measurements by marks that were set beforehand. For He, Ne, H₂, O₂, Ar and N₂ in plain, melt-quenched amorphous SiO₂ they're 0.07 eV from silica glass's heats of solution on average, and five bind too strongly. That passes the mark of 0.1 eV, but is 64% of their mean size, so it shows little more than that they're small. SiO₂ of ordinary density that was built by bond switching does the same.", "known_errors": "These are in r²SCAN+rVV10, with percentages of the values' mean size. A case's cells scatter by 0.12 eV (33%) on average, as a standard deviation, so a median of five is itself rough. In cells of 22 films, nearly all of light elements, eight k-points, relaxing at the final settings, or single points in a second code (our DFT code) each moved the value by at most 0.006 eV (under 2%) on average, as did eight copies of the cell with one molecule, in the learned potential. A harder search from another seed found a site more than 0.05 eV lower in 1 of 30 cells, by 0.38 eV (57% of that one).", "film_alone": {"atoms_in_a_cell": {"Ge": 34, "Se": 68}, "density_g_per_cm3": 4.17, "median_gap_at_Γ_eV": {"r²SCAN+rVV10": 1.17, "rev-vdW-DF2": 0.94, "PBE0-D3(BJ)": 2.36, "r²SCAN": 1.17}}, "definitions": "A cell's energy of solution is that of moving one molecule or atom from the vacuum to the lowest site found in that cell, and is negative where it binds. The gas has to stay whole, with no new covalent bond, though it may bind to a metal's ion, and H₂O, NH₃, HF and H₂ to any cation. The potential relaxed it from dozens of starts in each cell, and r²SCAN+rVV10 from the lowest few of those. A real film also has rare sites that cells so small lack, which could hold the first of a gas more tightly. The gas's vibrations are harmonic, with the film held. One whose force constant is negative or under 0.05 eV/Å² is listed as soft, and is raised to that wherever it's used. The film's strain energy is that of its atoms as they stand, with the gas taken away, minus the relaxed film's. Two of the film's atoms count as bonded up to 0.33 Å beyond their covalent radii's sum, but not a metal to a metal, Si or Ge, nor two cations that only share an edge. A bond is listed as broken or made only if their distance also changes by more than 0.5 Å.", "cells_with_a_value": 5, "median_energy_of_solution_eV": {"r²SCAN+rVV10": -0.18, "rev-vdW-DF2": -0.19, "PBE0-D3(BJ)": -0.22, "r²SCAN": 0.07}, "methods_with_dispersion_agree": {"on_the_sign": true, "spread_eV": 0.04, "as_a_percent_of_r²SCAN+rVV10's": 22}, "r²SCAN+rVV10's_median_with_the_gas's_zero-point_energy_eV": -0.17, "by_cell": {"cell 1": {"energy_above_the_free_gas_eV": {"r²SCAN+rVV10": -0.17, "rev-vdW-DF2": -0.18, "PBE0-D3(BJ)": -0.22, "r²SCAN": 0.08}, "r²SCAN+rVV10": {"zero-point_energy_above_the_free_gas's_eV": 0.01, "gas's_wavenumbers_per_cm": [30, 50, 70], "nearest_contacts_Å": "Kr···Se 3.53, Kr···Se 3.56, Kr···Se 3.75, Kr···Se 3.78, Kr···Se 3.83, Kr···Se 3.94", "gas's_Bader_charge": -0.02, "from_its_centre_to_the_untouched_film's_nearest_atom_Å": 1.89, "film's_largest_move_Å": "Se 2.05", "film's_strain_energy_eV": 0.04, "film's_bonds_changed": "none", "film's_atoms_within_4_Å_of_that_centre": "Se 0.07 -3.08 -1.72; Se 0.92 1.35 3.16; Se -0.67 3.64 -0.58; Se -3.74 -0.27 0.40; Se 2.84 2.23 -1.26; Se -2.31 2.56 -1.91; Se 3.60 -1.68 0.38"}}, "cell 2": {"energy_above_the_free_gas_eV": {"r²SCAN+rVV10": -0.25, "rev-vdW-DF2": -0.25, "PBE0-D3(BJ)": -0.29, "r²SCAN": -0.01}, "r²SCAN+rVV10": {"zero-point_energy_above_the_free_gas's_eV": 0.01, "gas's_wavenumbers_per_cm": [20, 40, 60], "nearest_contacts_Å": "Kr···Se 3.72, Kr···Se 3.74, Kr···Se 3.79, Kr···Se 3.89, Kr···Se 4.00, Kr···Ge 4.04", "gas's_Bader_charge": -0.02, "from_its_centre_to_the_untouched_film's_nearest_atom_Å": 3.57, "film's_largest_move_Å": "Se 0.17", "film's_strain_energy_eV": 0.02, "film's_bonds_changed": "none", "film's_atoms_within_4_Å_of_that_centre": "Se 1.67 -3.08 -1.27; Se -1.84 -1.86 -2.66; Se 0.24 2.38 2.94; Se 3.80 0.29 0.77; Se -3.29 1.26 1.88"}}, "cell 3": {"energy_above_the_free_gas_eV": {"r²SCAN+rVV10": -0.27, "rev-vdW-DF2": -0.28, "PBE0-D3(BJ)": -0.3, "r²SCAN": -0.04}, "r²SCAN+rVV10": {"zero-point_energy_above_the_free_gas's_eV": 0.01, "gas's_wavenumbers_per_cm": [30, 40, 50], "nearest_contacts_Å": "Kr···Se 3.75, Kr···Se 3.85, Kr···Se 3.90, Kr···Se 3.93, Kr···Se 3.99, Kr···Se 4.09", "gas's_Bader_charge": -0.02, "from_its_centre_to_the_untouched_film's_nearest_atom_Å": 3.64, "film's_largest_move_Å": "Se 0.13", "film's_strain_energy_eV": 0.01, "film's_bonds_changed": "none", "film's_atoms_within_4_Å_of_that_centre": "Se -0.82 1.63 3.27; Se 1.14 -2.07 -3.04; Se -0.02 -3.89 0.16; Se 1.69 1.70 -3.12; Se 2.65 0.07 2.98"}}, "cell 4": {"energy_above_the_free_gas_eV": {"r²SCAN+rVV10": -0.16, "rev-vdW-DF2": -0.15, "PBE0-D3(BJ)": -0.2, "r²SCAN": 0.11}, "r²SCAN+rVV10": {"zero-point_energy_above_the_free_gas's_eV": 0.01, "gas's_wavenumbers_per_cm": [50, 60, 70], "nearest_contacts_Å": "Kr···Se 3.52, Kr···Se 3.60, Kr···Se 3.64, Kr···Se 3.77, Kr···Ge 3.77, Kr···Se 3.79", "gas's_Bader_charge": -0.03, "from_its_centre_to_the_untouched_film's_nearest_atom_Å": 3.33, "film's_largest_move_Å": "Se 0.23", "film's_strain_energy_eV": 0.05, "film's_bonds_changed": "none", "film's_atoms_within_4_Å_of_that_centre": "Se -2.51 -2.19 -1.15; Se 2.53 2.43 -0.83; Se 1.88 -1.60 2.67; Se -0.82 3.68 0.11; Ge -1.72 1.34 3.08; Se 1.79 -0.34 -3.33; Ge 1.45 2.02 -2.92; Se 0.55 2.42 3.00; Se -0.89 2.49 -2.89; Se -3.48 1.74 -0.49"}}, "cell 5": {"energy_above_the_free_gas_eV": {"r²SCAN+rVV10": -0.18, "rev-vdW-DF2": -0.19, "PBE0-D3(BJ)": -0.22, "r²SCAN": 0.07}, "r²SCAN+rVV10": {"zero-point_energy_above_the_free_gas's_eV": 0.01, "gas's_wavenumbers_per_cm": [40, 40, 70], "nearest_contacts_Å": "Kr···Se 3.67, Kr···Se 3.68, Kr···Se 3.76, Kr···Se 3.84, Kr···Se 3.95, Kr···Ge 4.01", "gas's_Bader_charge": -0.03, "from_its_centre_to_the_untouched_film's_nearest_atom_Å": 3.34, "film's_largest_move_Å": "Se 0.34", "film's_strain_energy_eV": 0.05, "film's_bonds_changed": "none", "film's_atoms_within_4_Å_of_that_centre": "Se -3.34 -1.33 0.70; Se 2.13 0.76 -2.90; Se -1.58 0.51 3.38; Se 0.44 3.82 0.05; Se 1.19 -2.49 2.82"}}}, "notes_on_the_results": {"doubts": ["At cell 1's lowest site, the film has settled 0.18 eV below its first form, even with the gas taken out, so that energy counts from the settled film."]}, "run_times": ["r²SCAN+rVV10 relaxation and vibrations of the free gas, in VASP (1 atoms): 47 s on 16 vCPUs (AMD EPYC).", "single points in r²SCAN+rVV10, then rev-vdW-DF2, then r²SCAN, then PBE0-D3(BJ), in VASP, 17 runs (1 to 103 atoms): 177 to 9,889 s each on 16 vCPUs (AMD EPYC, Intel Xeon).", "r²SCAN+rVV10 relaxation of the film alone, in VASP, 12 runs (102 atoms): 829 to 4,300 s each on 16 vCPUs (AMD EPYC, Intel Xeon).", "the search for sites and paths with the learned potential PET-MAD-S 1.6, 5 runs (103 atoms): 1,363 to 3,386 s each on 16 vCPUs (AMD EPYC, Intel Xeon).", "r²SCAN+rVV10 relaxation of the gas at a site, in VASP, 20 runs (103 atoms): 492 to 1,352 s each on 16 vCPUs (AMD EPYC, Intel Xeon).", "r²SCAN+rVV10 search for the saddle at a top, in VASP, 23 runs (103 atoms): 1,207 to 6,383 s each on 16 vCPUs (AMD EPYC, Intel Xeon).", "r²SCAN+rVV10 relaxations from both sides of the highest top, in VASP, 5 runs (103 atoms): 3,571 to 6,348 s each on 16 vCPUs (AMD EPYC, Intel Xeon).", "single points in r²SCAN+rVV10, in VASP, 10 runs (102 atoms): 803 to 1,222 s each on 16 vCPUs (AMD EPYC).", "r²SCAN+rVV10 vibrations of the gas in the held film, in VASP, 10 runs (103 atoms): 1,287 to 2,418 s each on 16 vCPUs (AMD EPYC, Intel Xeon)."]}